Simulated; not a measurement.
{"series": "Crystals in Fm-3m with 1 Nb, 2 Ni and 1 X in the primitive cell: Hall coefficients", "what_changes": "the element X, and at times its site or the structure's type", "about": "These values are gathered from the members' own records, and the series may have further members that aren't given here. A pair of members is compared in the methods that have both. The methods disagree on it if two put it in opposite orders, each by more than any stated margin, and it's otherwise too close to tell if one is within that margin. Signs are counted likewise. A percentage is null where the mean size is within the margin. Agreement between methods doesn't show that they're right.", "quantities": [{"quantity": "the mean weak-field Hall coefficient at 295 K, for equal mean free paths, in 1e-10 m³/C", "methods_and_checks": ["Plane-wave PAW DFT, on perfect crystals at zero pressure, some of which may really be disordered, or stable only at another pressure or temperature. The main method is r²SCAN. Every method takes the main one's 0 K lattice. The transport is semiclassical, and the scattering isn't calculated: all states are assumed to have equal paths. The mean is a third of the Hall tensor's trace, and is negative for electrons. Our Hall coefficients missed their lab check, which was fixed beforehand for equal paths. In 15 nonmagnetic compounds at room temperature, two of them silicides and none an aluminide, the main method's differed from the measured ones by a median 59%, with one sign wrong, and 5 of 14 elements' signs were wrong too. For equal times the compounds' differed by 57%, with no sign wrong. With the phonons' own scattering they differed by 39%, with no sign wrong, in the 14 that gave a value. Most of the measurements are of films or were read off figures, and three doubtful ones were left out. Other studies of three of our worst misses, which we looked for only afterwards, differ from those used by up to tenfold and lie nearer to ours, so these figures may overstate our errors up to twofold."], "members": [{"member": "Ni2NbAl (Fm-3m)", "note": "In HSE06 the program warned of a possible lower state, with a gap or unpaired spins, though true metals can get that warning too. None was searched for. Its lattice has imaginary harmonic phonons at 295 K in r²SCAN, PBEsol and RPBE, of up to 6.6i meV. Whether the real crystal keeps this structure wasn't calculated. In PBEsol the program warned that its phonons hadn't converged with their meshes.", "r²SCAN": 3.01, "PBEsol": 2.97, "LAK": 3.04, "HSE06": 3.44, "r²SCAN with spin–orbit coupling": 3.01}, {"member": "Ni2NbGa (Fm-3m)", "note": "In HSE06 the program warned of a possible lower state, with a gap or unpaired spins, though true metals can get that warning too. None was searched for. Its lattice has imaginary harmonic phonons at 295 K in r²SCAN, PBEsol and RPBE, of up to 6.9i meV. Whether the real crystal keeps this structure wasn't calculated. In PBEsol the program warned that its phonons hadn't converged with their meshes.", "r²SCAN": 3.0, "PBEsol": 3.02, "LAK": 3.04, "HSE06": 3.42, "r²SCAN with spin–orbit coupling": 3.01}, {"member": "Ni2NbSn (Fm-3m)", "note": "Its lattice has imaginary harmonic phonons at 295 K in r²SCAN, PBEsol and RPBE, of up to 8.3i meV. Whether the real crystal keeps this structure wasn't calculated. In RPBE the program warned that its phonons hadn't converged with their meshes.", "r²SCAN": -3.17, "PBEsol": -3.36, "LAK": -2.83, "HSE06": -2.42, "r²SCAN with spin–orbit coupling": -3.18}], "agreement": {"margin": 0.05, "all methods": {"on_each_member's_sign": {"agree": 3, "disagree": 0}, "on_each_pair's_order": {"agree": 2, "disagree": 0, "too_close_to_tell": 1}}, "PBEsol against r²SCAN": {"on_each_member's_sign": {"agree": 3, "disagree": 0}, "on_each_pair's_order": {"agree": 2, "disagree": 0, "too_close_to_tell": 1}, "mean_difference": -0.07, "mean_absolute_difference_as_percent_of_the_mean_size": 2.7, "mean_absolute_difference_in_changes_between_members_as_percent_of_their_mean_size": 3.4}, "LAK against r²SCAN": {"on_each_member's_sign": {"agree": 3, "disagree": 0}, "on_each_pair's_order": {"agree": 2, "disagree": 0, "too_close_to_tell": 1}, "mean_difference": 0.137, "mean_absolute_difference_as_percent_of_the_mean_size": 4.5, "mean_absolute_difference_in_changes_between_members_as_percent_of_their_mean_size": 5.0}, "HSE06 against r²SCAN": {"on_each_member's_sign": {"agree": 3, "disagree": 0}, "on_each_pair's_order": {"agree": 2, "disagree": 0, "too_close_to_tell": 1}, "mean_difference": 0.533, "mean_absolute_difference_as_percent_of_the_mean_size": 17.4, "mean_absolute_difference_in_changes_between_members_as_percent_of_their_mean_size": 5.3}, "r²SCAN with spin–orbit coupling against r²SCAN": {"on_each_member's_sign": {"agree": 3, "disagree": 0}, "on_each_pair's_order": {"agree": 2, "disagree": 0, "too_close_to_tell": 1}, "mean_difference": 0.0, "mean_absolute_difference_as_percent_of_the_mean_size": 0.2, "mean_absolute_difference_in_changes_between_members_as_percent_of_their_mean_size": 0.3}}}, {"quantity": "the mean weak-field Hall coefficient at 295 K, for equal relaxation times, in 1e-10 m³/C", "methods_and_checks": ["Plane-wave PAW DFT, on perfect crystals at zero pressure, some of which may really be disordered, or stable only at another pressure or temperature. The main method is r²SCAN. Every method takes the main one's 0 K lattice. The transport is semiclassical, and the scattering isn't calculated: all states are assumed to have equal times. The mean is a third of the Hall tensor's trace, and is negative for electrons. Our Hall coefficients missed their lab check, which was fixed beforehand for equal paths. In 15 nonmagnetic compounds at room temperature, two of them silicides and none an aluminide, the main method's differed from the measured ones by a median 59%, with one sign wrong, and 5 of 14 elements' signs were wrong too. For equal times the compounds' differed by 57%, with no sign wrong. With the phonons' own scattering they differed by 39%, with no sign wrong, in the 14 that gave a value. Most of the measurements are of films or were read off figures, and three doubtful ones were left out. Other studies of three of our worst misses, which we looked for only afterwards, differ from those used by up to tenfold and lie nearer to ours, so these figures may overstate our errors up to twofold."], "members": [{"member": "Ni2NbAl (Fm-3m)", "note": "In HSE06 the program warned of a possible lower state, with a gap or unpaired spins, though true metals can get that warning too. None was searched for. Its lattice has imaginary harmonic phonons at 295 K in r²SCAN, PBEsol and RPBE, of up to 6.6i meV. Whether the real crystal keeps this structure wasn't calculated. In PBEsol the program warned that its phonons hadn't converged with their meshes.", "r²SCAN": 1.43, "PBEsol": 1.47, "LAK": 1.49, "HSE06": 1.93, "r²SCAN with spin–orbit coupling": 1.42}, {"member": "Ni2NbGa (Fm-3m)", "note": "In HSE06 the program warned of a possible lower state, with a gap or unpaired spins, though true metals can get that warning too. None was searched for. Its lattice has imaginary harmonic phonons at 295 K in r²SCAN, PBEsol and RPBE, of up to 6.9i meV. Whether the real crystal keeps this structure wasn't calculated. In PBEsol the program warned that its phonons hadn't converged with their meshes.", "r²SCAN": 1.6, "PBEsol": 1.66, "LAK": 1.66, "HSE06": 1.98, "r²SCAN with spin–orbit coupling": 1.6}, {"member": "Ni2NbSn (Fm-3m)", "note": "Its lattice has imaginary harmonic phonons at 295 K in r²SCAN, PBEsol and RPBE, of up to 8.3i meV. Whether the real crystal keeps this structure wasn't calculated. In RPBE the program warned that its phonons hadn't converged with their meshes.", "r²SCAN": -2.86, "PBEsol": -3.04, "LAK": -2.77, "HSE06": -2.48, "r²SCAN with spin–orbit coupling": -2.86}], "agreement": {"margin": 0.05, "all methods": {"on_each_member's_sign": {"agree": 3, "disagree": 0}, "on_each_pair's_order": {"agree": 2, "disagree": 0, "too_close_to_tell": 1}}, "PBEsol against r²SCAN": {"on_each_member's_sign": {"agree": 3, "disagree": 0}, "on_each_pair's_order": {"agree": 3, "disagree": 0}, "mean_difference": -0.0267, "mean_absolute_difference_as_percent_of_the_mean_size": 4.8, "mean_absolute_difference_in_changes_between_members_as_percent_of_their_mean_size": 5.4}, "LAK against r²SCAN": {"on_each_member's_sign": {"agree": 3, "disagree": 0}, "on_each_pair's_order": {"agree": 3, "disagree": 0}, "mean_difference": 0.07, "mean_absolute_difference_as_percent_of_the_mean_size": 3.6, "mean_absolute_difference_in_changes_between_members_as_percent_of_their_mean_size": 0.7}, "HSE06 against r²SCAN": {"on_each_member's_sign": {"agree": 3, "disagree": 0}, "on_each_pair's_order": {"agree": 2, "disagree": 0, "too_close_to_tell": 1}, "mean_difference": 0.42, "mean_absolute_difference_as_percent_of_the_mean_size": 21.4, "mean_absolute_difference_in_changes_between_members_as_percent_of_their_mean_size": 2.7}, "r²SCAN with spin–orbit coupling against r²SCAN": {"on_each_member's_sign": {"agree": 3, "disagree": 0}, "on_each_pair's_order": {"agree": 3, "disagree": 0}, "mean_difference": -0.00333, "mean_absolute_difference_as_percent_of_the_mean_size": 0.2, "mean_absolute_difference_in_changes_between_members_as_percent_of_their_mean_size": 0.2}}}, {"quantity": "the transverse magnetoresistance at 295 K, in 10 T and for a path of 10 nm, in %", "methods_and_checks": ["Plane-wave PAW DFT, on perfect crystals at zero pressure, some of which may really be disordered, or stable only at another pressure or temperature. The main method is r²SCAN. Every method takes the main one's 0 K lattice. The transport is semiclassical, and the scattering isn't calculated: all states are assumed to have equal paths. It's a mean over three axes at right angles, and has no lab check."], "members": [{"member": "Ni2NbAl (Fm-3m)", "note": "In HSE06 the program warned of a possible lower state, with a gap or unpaired spins, though true metals can get that warning too. None was searched for. Its lattice has imaginary harmonic phonons at 295 K in r²SCAN, PBEsol and RPBE, of up to 6.6i meV. Whether the real crystal keeps this structure wasn't calculated. In PBEsol the program warned that its phonons hadn't converged with their meshes.", "r²SCAN": 0.63, "PBEsol": 0.67, "LAK": 0.61, "HSE06": 0.71, "r²SCAN with spin–orbit coupling": 0.62}, {"member": "Ni2NbGa (Fm-3m)", "note": "In HSE06 the program warned of a possible lower state, with a gap or unpaired spins, though true metals can get that warning too. None was searched for. Its lattice has imaginary harmonic phonons at 295 K in r²SCAN, PBEsol and RPBE, of up to 6.9i meV. Whether the real crystal keeps this structure wasn't calculated. In PBEsol the program warned that its phonons hadn't converged with their meshes.", "r²SCAN": 0.58, "PBEsol": 0.61, "LAK": 0.57, "HSE06": 0.66, "r²SCAN with spin–orbit coupling": 0.56}, {"member": "Ni2NbSn (Fm-3m)", "note": "Its lattice has imaginary harmonic phonons at 295 K in r²SCAN, PBEsol and RPBE, of up to 8.3i meV. Whether the real crystal keeps this structure wasn't calculated. In RPBE the program warned that its phonons hadn't converged with their meshes.", "r²SCAN": 0.27, "PBEsol": 0.25, "LAK": 0.25, "HSE06": 0.17, "r²SCAN with spin–orbit coupling": 0.27}], "agreement": {"margin": 0.01, "all methods": {"on_each_member's_sign": {"agree": 3, "disagree": 0}, "on_each_pair's_order": {"agree": 3, "disagree": 0}}, "PBEsol against r²SCAN": {"on_each_member's_sign": {"agree": 3, "disagree": 0}, "on_each_pair's_order": {"agree": 3, "disagree": 0}, "mean_difference": 0.0167, "mean_absolute_difference_as_percent_of_the_mean_size": 6.1, "mean_absolute_difference_in_changes_between_members_as_percent_of_their_mean_size": 16.7}, "LAK against r²SCAN": {"on_each_member's_sign": {"agree": 3, "disagree": 0}, "on_each_pair's_order": {"agree": 3, "disagree": 0}, "mean_difference": -0.0167, "mean_absolute_difference_as_percent_of_the_mean_size": 3.4, "mean_absolute_difference_in_changes_between_members_as_percent_of_their_mean_size": 2.8}, "HSE06 against r²SCAN": {"on_each_member's_sign": {"agree": 3, "disagree": 0}, "on_each_pair's_order": {"agree": 3, "disagree": 0}, "mean_difference": 0.02, "mean_absolute_difference_as_percent_of_the_mean_size": 17.6, "mean_absolute_difference_in_changes_between_members_as_percent_of_their_mean_size": 50.0}, "r²SCAN with spin–orbit coupling against r²SCAN": {"on_each_member's_sign": {"agree": 3, "disagree": 0}, "on_each_pair's_order": {"agree": 3, "disagree": 0}, "mean_difference": -0.01, "mean_absolute_difference_as_percent_of_the_mean_size": 2.0, "mean_absolute_difference_in_changes_between_members_as_percent_of_their_mean_size": 5.6}}}]}